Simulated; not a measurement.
{"reaction": "Ir(acac)(CO)2 + H2 → IrH(CO)2 + Hacac", "what": "Exchange of acac in (acetylacetonato)dicarbonyliridium with H2, in the gas", "ligands": {"acac": "acetylacetonato", "CO": "carbonyl"}, "about": "Each species is calculated as one uncharged molecule in vacuum, in its lowest form found, whatever its form in a real solid, liquid or vapour. Molecules are chosen to fill series, and some have never been made.", "series": ["Exchange of acac in M(acac)(CO)2 with H2, in the gas", "Exchange of X in Ir(CO)2X with H2, in the gas"], "method": {"program": "The DFT code, in Gaussian basis sets, with all electrons and scalar relativity (X2C).", "structures": "Shapes, conformers and spins were searched with the learned potential OrbMol-v2. The lowest few of each spin were then relaxed in PBE0-D3(BJ), which also gave the harmonic vibrations. That used x2c-TZVPPall on C and H, and the energies' basis on other atoms.", "energies": "Single points on those structures, each with a search for lower electronic states, in x2c-TZVPPall (quadruple zeta from K on) with added diffuse functions, and with no counterpoise correction. Open shells are unrestricted, and so is a singlet where that lowers it. Each species has the spin that is lowest in ωB97M-V, which is the main method. ωB97M(2) is a double hybrid. Its second-order term can fail badly for a partly filled d shell, above all in the first row.", "CCSD(T)": "On restricted Hartree–Fock orbitals, in x2c-TZVPPall, plus MP2's change on going to x2c-QZVPPall with added diffuse functions. Hf to Hg instead have cc-pwCVTZ-PP and cc-pwCVQZ-PP, with core potentials. The valence is correlated, with any shells just under it, and the rest is frozen. It isn't extrapolated to a complete basis.", "thermal_terms": "An ideal gas at 1 bar, of rigid rotors with PBE0-D3(BJ)'s unscaled harmonic vibrations. The entropy of modes under about 100 cm⁻¹ is damped by Grimme's formula. Only one conformer counts, so entropies and free energies of floppy molecules are rough. All the methods share these terms, and the spin–orbit shift.", "charges_and_bond_orders": "Intrinsic charges and spin populations come from the DFT code's own form of intrinsic atomic orbitals, and bond orders are Wiberg–Mayer indices in similar orbitals.", "spin_orbit_coupling": "Its shift is that of self-consistent two-component PBE0, in a triple-zeta basis with spin–orbit core potentials on heavy atoms. A light degenerate radical has its first-order lowering instead, and a free F, Cl or Br atom has its hydride's shift plus that lowering (an atom's from the DFT code's built-in PBE atom)."}, "check_against_measurements": "This reaction counts as unchecked, as the check had too few cases like it. On 30 measured exchange enthalpies (nearly all the mean, per ligand, of replacing all of a centre's halides, methyls or hydrides with HF or water), ωB97M-V is off by a mean of 5 kJ/mol (11%), and passes the marks that were set beforehand.", "check_of_the_search": "Of 139 random reactions that were searched again, with 2.5 times the effort and other random starts, 0 of 263 species and 2 of 32 saddles came out over 4 kJ/mol lower. The largest fall in a barrier was 41 kJ/mol (13%). The reaction enthalpies moved by a mean of 0.1 kJ/mol (0.04%). That leaves out 1 whose repeat hadn't ended.", "products_less_reactants": {"enthalpy_at_298_K_kJ_per_mol": {"ωB97M-V": 183.9, "PBE0-D3(BJ)": 175.6, "r²SCAN-D4": 191.2, "ωB97M(2)": 203.1, "CCSD(T)": 192.3}, "agreement": "The 5 values agree on its sign. They span 27 kJ/mol, or 15% of ωB97M-V's.", "its_parts_kJ_per_mol": {"ωB97M-V electronic energy": 175.9, "spin–orbit shift": -1.8, "PBE0-D3(BJ) zero-point energy": 14.8, "heating to 298 K": -5.1}, "PBE0-D3(BJ)_entropy_at_298_K_J_per_mol_K": 96, "ωB97M-V_Gibbs_energy_at_1_bar_kJ_per_mol": {"298 K": 155, "500 K": 135, "700 K": 116}, "D3(BJ)_dispersion's_part_of_PBE0's_value_kJ_per_mol": 11.3}, "barrier": {"path": "One step, in the reactant's spin, in which one molecule of the co-reactant binds to the centre, and passes a hydrogen to the leaving ligand's donor atom. No other mechanism was searched, and one may be faster. Oxidative addition followed by reductive elimination, a common path on a centre with d electrons to spare, wasn't searched.", "search": "It's the lowest found in 16 tries with the learned potential OrbMol-v2, refined in PBE0-D3(BJ). It was followed downhill to both sides in PBE0-D3(BJ) too.", "check_against_measurements": "This kind of step is unchecked, as the check had no such case. A check on 9 measured activation energies (of β-hydride elimination from alkyls of B, Al and Ga, and of the decay of SiH4, Si2H6 and GeH4) missed its marks, as only 5 gave a saddle in PBE0. With ωB97M-V added for such saddles, 9 of the same cases give one, and ωB97M-V is off by a mean of 10 kJ/mol (6.3%), and most on Si2H6, whose saddle lies under its products. Its changes between like molecules are 83% off, and too few are clear for a verdict.", "notes": ["In enthalpy the saddle lies below the separate products, so parting those takes more than this barrier."], "from_the_separate_reactants_to_the_saddle_without_tunnelling": {"enthalpy_at_298_K_kJ_per_mol": {"ωB97M-V": 129.6, "PBE0-D3(BJ)": 121.7, "r²SCAN-D4": 128.0, "ωB97M(2)": 134.4, "CCSD(T)": 135.9}, "agreement": "The 5 values agree on its sign. They span 14 kJ/mol, or 11% of ωB97M-V's.", "its_parts_kJ_per_mol": {"ωB97M-V electronic energy": 123.7, "spin–orbit shift": -0.2, "PBE0-D3(BJ) zero-point energy": 12.1, "heating to 298 K": -6.1}, "PBE0-D3(BJ)_entropy_at_298_K_J_per_mol_K": -99, "ωB97M-V_Gibbs_energy_at_1_bar_kJ_per_mol": {"298 K": 159, "500 K": 181, "700 K": 203}, "D3(BJ)_dispersion's_part_of_PBE0's_value_kJ_per_mol": -4.9}, "saddle_in_PBE0-D3(BJ)": {"imaginary_wavenumber_cm⁻¹": 265, "breaking": [{"bond": "H–H", "length_Å": 0.856, "order": 0.63}, {"bond": "Ir–O", "length_Å": 2.784, "order": 0.03}], "forming": [{"bond": "O–H", "length_Å": 1.666, "order": 0.12}, {"bond": "Ir–H", "length_Å": 1.792, "order": 0.2}], "moving_hydrogen's_intrinsic_charge_e": 0.11, "centre's_intrinsic_charge_e": 0.51, "atoms_Å": "Ir 0.000 0.000 0.000; C 2.783 -3.329 -2.305; C 2.279 -2.022 -1.754; O 1.776 -2.055 -0.613; C 2.409 -0.877 -2.584; C 1.792 0.357 -2.485; C 2.097 1.394 -3.525; O 0.931 0.767 -1.627; H 3.482 -3.195 -3.129; H 3.244 -3.910 -1.507; H 1.925 -3.898 -2.673; H 3.018 -1.011 -3.467; H 2.464 2.296 -3.030; H 1.176 1.667 -4.044; H 2.835 1.055 -4.249; C -0.798 -0.634 1.522; O -1.282 -1.047 2.470; C -1.651 0.560 -0.613; O -2.666 0.936 -0.962; H 1.573 -0.016 0.858; H 1.656 -0.705 0.356"}}, "rates": {"method": "Transition-state theory for this one path, with no tunnelling or recrossing, for a free precursor molecule in 100 Pa of the co-reactant. It's capped where the step or its reverse would outrun the collisions of hard spheres 5 Å across. Oxidative addition followed by reductive elimination, a common path on a centre with d electrons to spare, wasn't searched. It's the forward rate alone, in the high-pressure limit, so a small molecule at a reactor's pressure can be far slower, and a surface far faster. The rates aren't checked against measurements, and an error of 10 kJ/mol changes one 8-fold at 300 °C. The methods share their entropies, whose error can be tenfold too, and isn't in the spread.", "200 °C": {"log10_of_the_rate_per_s": {"ωB97M-V": -9.6, "PBE0-D3(BJ)": -8.8, "r²SCAN-D4": -9.5, "ωB97M(2)": -10.7, "CCSD(T)": -10.3}, "spread_across_methods_in_powers_of_ten": 1.9, "in_ωB97M-V": {"set_by": "the saddle", "ΔH_kJ_per_mol": 127, "log10_of_the_prefactor_of_exp(−ΔH/RT)_per_s": 4.4}}, "300 °C": {"log10_of_the_rate_per_s": {"ωB97M-V": -7.1, "PBE0-D3(BJ)": -6.4, "r²SCAN-D4": -7.0, "ωB97M(2)": -7.6, "CCSD(T)": -7.7}, "spread_across_methods_in_powers_of_ten": 1.3, "in_ωB97M-V": {"set_by": "the saddle", "ΔH_kJ_per_mol": 126, "log10_of_the_prefactor_of_exp(−ΔH/RT)_per_s": 4.4}}, "400 °C": {"log10_of_the_rate_per_s": {"ωB97M-V": -5.4, "PBE0-D3(BJ)": -4.8, "r²SCAN-D4": -5.3, "ωB97M(2)": -5.8, "CCSD(T)": -5.9}, "spread_across_methods_in_powers_of_ten": 1.1, "in_ωB97M-V": {"set_by": "the saddle", "ΔH_kJ_per_mol": 126, "log10_of_the_prefactor_of_exp(−ΔH/RT)_per_s": 4.4}}}, "species": [{"species": "Ir(acac)(CO)2", "name": "(acetylacetonato)dicarbonyliridium", "formula": "C7H7IrO4", "spin": "singlet", "spins_tried": ["singlet", "triplet"], "starts_relaxed": {"by the learned potential": 30, "by DFT, until clearly higher": 3}, "in_PBE0-D3(BJ)": {"bonds_to_the_centre": [{"ligand": "acac", "count": 1, "binds": "by 2 of its 2 possible donor atoms", "distances_Å": {"Ir–O": [2.024, 2.024]}, "sum_of_those_bonds'_orders": 0.68, "ligand's_intrinsic_charge_e": -0.47}, {"ligand": "CO", "count": 2, "distances_Å": {"Ir–C": 1.832}, "bond_order": 1.16, "relaxed_force_constant_N_per_m": 454, "ligand's_intrinsic_charge_e": -0.04}], "angles_degrees": {"C–Ir–C": [89], "C–Ir–O": [91, 180], "O–Ir–O": [88]}, "centre's_charge_e": {"intrinsic": 0.55, "Bader": 0.84}, "dipole_moment_D": 4.69, "highest_filled_level_eV": -6.84, "orbital_gap_eV": 5.11, "zero_point_energy_kJ_per_mol": 345.7, "entropy_at_298_K_J_per_mol_K": 473, "strongest_harmonic_infrared_bands_[cm⁻¹,km/mol]": [[1442, 112], [1590, 408], [1640, 514], [2099, 1023], [2169, 899]], "atoms_Å": "Ir 0.000 0.000 0.000; C 2.951 -2.789 -1.448; C 2.173 -1.515 -1.368; O 1.278 -1.499 -0.464; C 2.457 -0.470 -2.243; C 1.796 0.756 -2.256; C 2.190 1.806 -3.245; O 0.848 1.092 -1.478; H 3.706 -2.763 -2.231; H 3.431 -2.977 -0.486; H 2.264 -3.618 -1.632; H 3.247 -0.621 -2.964; H 2.490 2.708 -2.710; H 1.322 2.068 -3.853; H 3.001 1.480 -3.892; C -0.758 -1.000 1.335; O -1.226 -1.629 2.166; C -1.151 1.365 0.409; O -1.866 2.220 0.660"}}, {"species": "H2", "name": "hydrogen", "formula": "H2", "smiles": "[H][H]", "spin": "singlet"}, {"species": "IrH(CO)2", "name": "dicarbonylhydridoiridium", "formula": "C2HIrO2", "spin": "singlet", "spins_tried": ["singlet", "triplet"], "starts_relaxed": {"by the learned potential": 22, "by DFT, until clearly higher": 12}, "in_PBE0-D3(BJ)": {"bonds_to_the_centre": [{"ligand": "H", "count": 1, "distances_Å": {"Ir–H": 1.532}, "bond_order": 0.92, "relaxed_force_constant_N_per_m": 354, "ligand's_intrinsic_charge_e": 0.03}, {"ligand": "CO", "count": 2, "distances_Å": {"Ir–C": 1.883}, "bond_order": 0.99, "relaxed_force_constant_N_per_m": 315, "ligand's_intrinsic_charge_e": -0.09}], "angles_degrees": {"C–Ir–C": [151], "C–Ir–H": [86]}, "centre's_charge_e": {"intrinsic": 0.15, "Bader": 0.32}, "dipole_moment_D": 1.38, "highest_filled_level_eV": -6.93, "orbital_gap_eV": 3.9, "zero_point_energy_kJ_per_mol": 64.1, "entropy_at_298_K_J_per_mol_K": 331, "strongest_harmonic_infrared_bands_[cm⁻¹,km/mol]": [[225, 9], [449, 90], [621, 12], [2084, 2052], [2175, 106]], "atoms_Å": "Ir 0.000 0.000 0.000; H 0.226 -1.398 -0.582; C -1.836 -0.409 -0.095; O -2.920 -0.657 -0.347; C 1.637 0.451 -0.815; O 2.534 0.694 -1.476"}}, {"species": "Hacac", "name": "acetylacetone (enol)", "formula": "C5H8O2", "smiles": "CC(=O)/C=C(/C)O", "spin": "singlet"}], "run_times": ["search over shapes, conformers and spins, with the learned potential OrbMol-v2, 4 runs (2 to 19 atoms): 10 to 103 s each on 4 vCPUs (AMD EPYC).", "PBE0-D3(BJ) relaxations and vibrations, in the DFT code (19 atoms): 833 s on 8 vCPUs (AMD EPYC).", "single points in four functionals, with PBE0's charges and bond orders, in the DFT code (19 atoms): 225 s on 8 vCPUs (AMD EPYC).", "PBE0-D3(BJ) relaxations and vibrations, in the DFT code, 3 runs (2 to 15 atoms): 3 to 1,469 s each on 4 vCPUs (AMD EPYC).", "single points in four functionals, with PBE0's charges and bond orders, in the DFT code, 3 runs (2 to 15 atoms): 10 to 126 s each on 4 vCPUs (AMD EPYC).", "PBE0 single points without and with spin–orbit coupling, in the DFT code, 2 runs (19 to 21 atoms): 18 to 21 s each on 8 vCPUs (AMD EPYC).", "CCSD(T) in a triple-zeta basis, and MP2 in a quadruple-zeta one, in the DFT code, 2 runs (19 to 21 atoms): 33 to 45 s each on one H200.", "PBE0 single points without and with spin–orbit coupling, in the DFT code, 3 runs (2 to 15 atoms): 3 to 8 s each on 4 vCPUs (AMD EPYC).", "CCSD(T) in a triple-zeta basis, and MP2 in a quadruple-zeta one, in the DFT code (2 atoms): 3 s on 4 vCPUs (AMD EPYC).", "CCSD(T) in a triple-zeta basis, and MP2 in a quadruple-zeta one, in the DFT code (6 atoms): 34 s on 8 vCPUs (AMD EPYC).", "CCSD(T) in a triple-zeta basis, and MP2 in a quadruple-zeta one, in the DFT code (15 atoms): 54 s on 16 vCPUs (AMD EPYC).", "search for the saddle point, with the learned potential OrbMol-v2 (21 atoms): 329 s on 4 vCPUs (AMD EPYC).", "PBE0-D3(BJ) saddle search and vibrations, in the DFT code (21 atoms): 787 s on 16 vCPUs (AMD EPYC).", "single points in four functionals, with PBE0's charges and bond orders, in the DFT code (21 atoms): 140 s on 16 vCPUs (AMD EPYC)."]}